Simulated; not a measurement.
{"series": "Defects on P's site in BP, at a charge of −1, as scatterers of heat", "what_changes": "the guest", "about": "These values are gathered from the members' own records, and the series may have further members that aren't given here. A pair of members is compared in the methods that have both. The methods disagree on it if two put it in opposite orders, each by more than any stated margin, and it's otherwise too close to tell if one is within that margin. Signs are counted likewise. A percentage is null where the mean size is within the margin. Agreement between methods doesn't show that they're right.", "quantities": [{"quantity": "the thermal resistivity that 1e20 defects per cm³ add at 300 K, in m K/kW", "methods_and_checks": ["Each value is from VASP's force constants in that method, our T-matrix for one defect, and phono3py's Boltzmann equation, with our own sum over the three lowest branches. HSE06 and PBEsol take part of their force constants from r²SCAN, so the three aren't independent. Scattering by free carriers is left out, and for dopants that give them the measured added resistivity is typically four times r²SCAN's. For other impurities r²SCAN's is typically off by a factor of 1.6, either way. Both missed our pass mark of 1.5. Defects nearly always lower the conductivity, so the tally of signs says little here."], "members": [{"member": "H", "note": "In r²SCAN the guest has moved 0.8 Å off the site of the P that it replaces, so it isn't a plain substitution.", "r²SCAN": 4.31, "HSE06": 4.38, "PBEsol": 6.35}, {"member": "C", "r²SCAN": 0.679, "HSE06": 0.686, "PBEsol": 0.716}, {"member": "O", "note": "In r²SCAN the guest has moved 0.6 Å off the site of the P that it replaces, so it isn't a plain substitution.", "r²SCAN": 4.58, "HSE06": 4.69, "PBEsol": 4.99}, {"member": "F", "note": "In r²SCAN the guest has moved 0.6 Å off the site of the P that it replaces, so it isn't a plain substitution.", "r²SCAN": 4.71, "HSE06": 4.6, "PBEsol": 5.57}, {"member": "Si", "r²SCAN": 0.143, "HSE06": 0.161, "PBEsol": 0.177}, {"member": "Ge", "r²SCAN": 3.23, "HSE06": 3.08, "PBEsol": 3.27}, {"member": "Sn", "r²SCAN": 4.79, "HSE06": 4.49, "PBEsol": 4.78}], "agreement": {"all methods": {"on_each_member's_sign": {"agree": 7, "disagree": 0}, "on_each_pair's_order": {"agree": 15, "disagree": 6}}, "HSE06 against r²SCAN": {"on_each_member's_sign": {"agree": 7, "disagree": 0}, "on_each_pair's_order": {"agree": 18, "disagree": 3}, "mean_difference": -0.0507, "mean_absolute_difference_as_percent_of_the_mean_size": 3.4, "mean_absolute_difference_in_changes_between_members_as_percent_of_their_mean_size": 7.7}, "PBEsol against r²SCAN": {"on_each_member's_sign": {"agree": 7, "disagree": 0}, "on_each_pair's_order": {"agree": 16, "disagree": 5}, "mean_difference": 0.487, "mean_absolute_difference_as_percent_of_the_mean_size": 15.3, "mean_absolute_difference_in_changes_between_members_as_percent_of_their_mean_size": 35.0}}}, {"quantity": "the fall in the conductivity, as a mean over directions, at 300 K with 1e20 defects per cm³, in per cent", "methods_and_checks": ["Each value is from VASP's force constants in that method, our T-matrix for one defect, and phono3py's Boltzmann equation, with our own sum over the three lowest branches. HSE06 and PBEsol take part of their force constants from r²SCAN, so the three aren't independent. Scattering by free carriers is left out, and for dopants that give them the measured added resistivity is typically four times r²SCAN's. For other impurities r²SCAN's is typically off by a factor of 1.6, either way. Both missed our pass mark of 1.5. Defects nearly always lower the conductivity, so the tally of signs says little here."], "members": [{"member": "H", "note": "In r²SCAN the guest has moved 0.8 Å off the site of the P that it replaces, so it isn't a plain substitution.", "r²SCAN": 66.0, "HSE06": 69.2, "PBEsol": 75.1}, {"member": "C", "r²SCAN": 23.5, "HSE06": 26.0, "PBEsol": 25.4}, {"member": "O", "note": "In r²SCAN the guest has moved 0.6 Å off the site of the P that it replaces, so it isn't a plain substitution.", "r²SCAN": 67.4, "HSE06": 70.7, "PBEsol": 70.4}, {"member": "F", "note": "In r²SCAN the guest has moved 0.6 Å off the site of the P that it replaces, so it isn't a plain substitution.", "r²SCAN": 68.0, "HSE06": 70.2, "PBEsol": 72.6}, {"member": "Si", "r²SCAN": 6.1, "HSE06": 7.6, "PBEsol": 7.8}, {"member": "Ge", "r²SCAN": 59.3, "HSE06": 61.2, "PBEsol": 60.9}, {"member": "Sn", "r²SCAN": 68.4, "HSE06": 69.7, "PBEsol": 69.4}], "agreement": {"margin": 1.0, "all methods": {"on_each_member's_sign": {"agree": 7, "disagree": 0}, "on_each_pair's_order": {"agree": 15, "disagree": 3, "too_close_to_tell": 3}}, "HSE06 against r²SCAN": {"on_each_member's_sign": {"agree": 7, "disagree": 0}, "on_each_pair's_order": {"agree": 16, "disagree": 0, "too_close_to_tell": 5}, "mean_difference": 2.27, "mean_absolute_difference_as_percent_of_the_mean_size": 4.4, "mean_absolute_difference_in_changes_between_members_as_percent_of_their_mean_size": 3.5}, "PBEsol against r²SCAN": {"on_each_member's_sign": {"agree": 7, "disagree": 0}, "on_each_pair's_order": {"agree": 15, "disagree": 3, "too_close_to_tell": 3}, "mean_difference": 3.27, "mean_absolute_difference_as_percent_of_the_mean_size": 6.4, "mean_absolute_difference_in_changes_between_members_as_percent_of_their_mean_size": 11.1}}}, {"quantity": "the guest's mean stiffness against being moved alone, as a change in per cent from that of the atom that it replaces", "methods_and_checks": ["Each value is from VASP's force constants in that method, our T-matrix for one defect, and phono3py's Boltzmann equation, with our own sum over the three lowest branches. HSE06 and PBEsol take part of their force constants from r²SCAN, so the three aren't independent. Scattering by free carriers is left out, and for dopants that give them the measured added resistivity is typically four times r²SCAN's. For other impurities r²SCAN's is typically off by a factor of 1.6, either way. Both missed our pass mark of 1.5."], "members": [{"member": "H", "note": "In r²SCAN the guest has moved 0.8 Å off the site of the P that it replaces, so it isn't a plain substitution.", "r²SCAN": -61.0, "HSE06": -62.0, "PBEsol": -58.0}, {"member": "C", "r²SCAN": -11.0, "HSE06": -8.0, "PBEsol": -8.0}, {"member": "O", "note": "In r²SCAN the guest has moved 0.6 Å off the site of the P that it replaces, so it isn't a plain substitution.", "r²SCAN": -35.0, "HSE06": -34.0, "PBEsol": -39.0}, {"member": "F", "note": "In r²SCAN the guest has moved 0.6 Å off the site of the P that it replaces, so it isn't a plain substitution.", "r²SCAN": -51.0, "HSE06": -51.0, "PBEsol": -60.0}, {"member": "Si", "r²SCAN": -8.0, "HSE06": -9.0, "PBEsol": -9.0}, {"member": "Ge", "r²SCAN": -10.0, "HSE06": -12.0, "PBEsol": -12.0}, {"member": "Sn", "r²SCAN": -10.0, "HSE06": -12.0, "PBEsol": -11.0}], "agreement": {"margin": 2.0, "all methods": {"on_each_member's_sign": {"agree": 7, "disagree": 0}, "on_each_pair's_order": {"agree": 14, "disagree": 0, "too_close_to_tell": 7}}, "HSE06 against r²SCAN": {"on_each_member's_sign": {"agree": 7, "disagree": 0}, "on_each_pair's_order": {"agree": 15, "disagree": 0, "too_close_to_tell": 6}, "mean_difference": -0.286, "mean_absolute_difference_as_percent_of_the_mean_size": 5.4, "mean_absolute_difference_in_changes_between_members_as_percent_of_their_mean_size": 8.3}, "PBEsol against r²SCAN": {"on_each_member's_sign": {"agree": 7, "disagree": 0}, "on_each_pair's_order": {"agree": 14, "disagree": 0, "too_close_to_tell": 7}, "mean_difference": -1.57, "mean_absolute_difference_as_percent_of_the_mean_size": 12.4, "mean_absolute_difference_in_changes_between_members_as_percent_of_their_mean_size": 19.2}}}]}